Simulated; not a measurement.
{"formula": "HgCdTe2", "space_group": "Pmn2_1", "property": "point defect", "of": {"defect": "Te vacancy", "site": ["Te", "2a", 0, 0.0841, 0.3739]}, "method": {"name": "DD-RSH-CAM supercell at one k-point, with the atoms held where r²SCAN+rVV10 left them after a search in PBEsol, and corrected for its size", "program": "VASP 6.6.1, with our DFT code for the band gap and the permittivities, and pydefect 0.10.1 for the correction", "known_error": "Seven anion vacancies' levels were 0.2 eV from measured ones on average."}, "notes": ["Those differ slightly, which adds to the error of any difference between the runs, and can by itself fail a check.", "Only the nearest neighbours are listed, so longer bonds may be left out.", "The remaining notes are on the crystal's structure and ground state.", "The ground state's two gaps alone don't show whether spin–orbit coupling has inverted the bands.", "With spin–orbit coupling a gap in r²SCAN+rVV10 is usually too narrow, unless the bands are inverted, so it needn't be nearer the real one than the gap without."], "caution": "Some of these results are doubtful; see the notes after them.", "values": {"host_band_gap_eV": 1.0, "stable_charges": [2, 0], "further_charges_may_be_stable": true, "transition_levels": [{"charges": "+2/0", "above_valence_band_eV": 0.51, "below_conduction_band_eV": 0.48}]}, "structure": {"cell": {"a": 4.604, "b": 7.965, "c": 7.568}, "sites": [["Hg", "2a", 0, 0.0829, 0], ["Cd", "2a", 0, 0.4177, 0.4997], ["Te", "2a", 0, 0.0841, 0.3739], ["Te", "2a", 0, 0.4173, 0.8729]], "relaxed_in": "r²SCAN+rVV10", "starting_structure": "a calculated one from the Alexandria database"}, "ground_state": {"method": "r²SCAN+rVV10", "program": "our DFT code", "energy_above_hull_meV_per_atom": 9, "magnetic_order": "none"}, "notes_on_the_results": {"notes": ["Charges from +2 to 0 were calculated, in a supercell of 48 atoms whose images lie 11.0 Å apart. There, at one mean-value k-point, away from Γ, VASP relaxed nine defect structures with PBEsol, and then, with r²SCAN+rVV10, the best at each charge that the defect held. A relaxation stops, often at its first step in the second functional, once it is predicted to gain under 4 meV more in the first or 8 meV in the second, and that gain is counted. One that runs out of steps may have up to 50 meV left. The size correction (after Kumagai and Oba) uses a static permittivity of 13.5 to 14.5 by axis, from our DFT code's perturbation theory with r²SCAN. That functional gives this crystal a direct gap of only 0.34 eV, so the permittivity is a rough one, from a coarse k-mesh that avoids the points of high symmetry. Of two sites it is on the one that is lowest at a charge of +2, by 0.32 eV in PBEsol. Its other charges were started only there, and on another site its levels may differ.", "VASP then ran DD-RSH-CAM on three of the defect's structures and on the perfect cell, with the atoms held. Those are the states that were stable in r²SCAN or might become so, and the hybrid hasn't tested any other charge. The valence-band top is the perfect cell's highest level, moved by r²SCAN's step from its k-point to the true top, and the gap of 1.0 eV is DD-RSH-CAM's by our DFT code. These values leave out spin–orbit coupling, which narrows the ground state's gap by 0.23 eV. DD-RSH-CAM's share of exact exchange falls from 100% at short range to 10% at long range, which is the inverse of the crystal's electronic permittivity, and is half way between at 0.4 Å.", "As the Fermi level rises through the gap, the defect's charge goes from +2 to 0. (+2/0) lies 0.51 eV above the valence-band top and 0.48 eV below the conduction-band bottom. It takes more than one electron at once (negative U), and there the charge +1 lies 0.47 eV higher by a hydrogen-like estimate. No negative state was found to be stable in the gap.", "Counting from the valence-band top, the study from r²SCAN+rVV10's energies, in HSE06's gap of 0.7 eV, has (+2/0) at 0.23 eV. That puts (+2/0) 0.49 eV below HSE06's conduction-band bottom.", "At a charge of +2, its 3 nearest Hg (at first 2.83 Å away) move about 0.7 Å outwards, and its nearest Cd (at first 2.82 Å away) moves about 0.65 Å outwards. At a charge of 0, one Hg atom nearby moves 1.9 Å towards the site, and then has 1 Cd at 2.87 Å and 2 Te at 3.41 to 3.48 Å.", "No run was made at a negative charge, since the search stops where PBEsol shows no level of the defect's own for more electrons, so such a state isn't ruled out.", "Another form of this crystal is 5 meV per atom lower, so this one may be unstable to a distortion that this supercell can't hold.", "The remaining notes are on the crystal's structure and ground state.", "In r²SCAN+rVV10, a gap as narrow as this crystal's is often half the real one, or less."]}, "run_times": {"this_property": ["Our DFT code, r²SCAN DFPT permittivity and Born charges with their ground state (8 atoms, 144 k-points, further k-points of its own for the field's response): 83 s on 16 vCPUs (AMD EPYC).", "Our DFT code, RPA@r²SCAN dielectric matrix at one q-point with its ground state (8 atoms, 2 k-points, 1,158 empty bands, 150 eV screening cutoff): 25 s on 16 vCPUs (AMD EPYC).", "Our DFT code, DD-RSH-CAM single point (8 atoms, 54 k-points): 1.9 min on 16 vCPUs (AMD EPYC).", "Our DFT code, r²SCAN single point, 2 runs (8 atoms): 10 s (45 k-points) and 20 s (144 k-points) on 4 vCPUs.", "Our DFT code, r²SCAN single point with band energies (8 atoms, 90 k-points, bands at 111 k-points): 14 s on 16 vCPUs (AMD EPYC).", "Our DFT code, r²SCAN single point with band energies, 2 runs (8 atoms, 90 k-points, bands at 4 k-points): 15 to 18 s each on 4 vCPUs (AMD EPYC).", "Our DFT code, HSE06 single point (8 atoms, 54 k-points): 1.8 min on 16 vCPUs (AMD EPYC).", "Our DFT code, r²SCAN single point with band energies (8 atoms, 72 k-points, bands at 4 k-points): 15 s on 4 vCPUs (AMD EPYC).", "Our DFT code, r²SCAN DFPT permittivity and Born charges with their ground state (8 atoms, 45 k-points): 3.0 min on 16 vCPUs (AMD EPYC).", "Our DFT code, r²SCAN DFPT Γ-point phonons with their ground state (8 atoms, 45 k-points): 15 min on 16 vCPUs (AMD EPYC).", "pydefect, finite-size charge corrections, 10 runs: 2 to 3 s each on 4 vCPUs, summing to 27 s.", "Its runs, timed or not, include those on the perfect crystal, and the semilocal search for the defect's structures."]}}